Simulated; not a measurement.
{"formula": "Ag2HfF8", "space_group": "P-3m1", "property": "Bader charges", "method": {"name": "r²SCAN, with Bader's analysis of the density", "program": "our DFT code", "known_error": "In our tests on over 100 crystals, our DFT code's and VASP's mean charges of an element differed by 0.01 e in the median, and by about 0.3 e at most, in perchlorates, where our DFT code's match a calculation with all the electrons."}, "notes": ["Sites are numbered by element in the order of the structure's list, and are given only where an element's atoms differ by 0.05 e or more.", "A Bader charge is not an oxidation state: in a salt it's usually smaller, and in an alloy it also counts how the atoms share the space.", "Our own script averages the atoms' charges, and gives any maximum of the density on a bond between two like atoms of a non-metal or metalloid to those atoms.", "The values leave out spin–orbit coupling.", "The remaining notes are on the crystal's structure and ground state.", "r²SCAN can choose the wrong magnetic order, or give one to a crystal that really has none."], "caution": "The crystal's structure or ground state is in some doubt; see the notes after the results.", "structure": {"cell": {"a": 6.761, "c": 4.156}, "sites": [["Ag", "2d", "1/3", "2/3", 0.262], ["Hf", "1a", 0, 0, 0], ["F", "2d", "1/3", "2/3", 0.7621], ["F", "6i", 0.1449, 0.8551, 0.2547]], "relaxed_in": "r²SCAN", "starting_structure": "a calculated one from the Alexandria database"}, "values": {"mean_charges_e": {"Ag": 1.32, "Hf": 2.92, "F": -0.69}, "charges_of_unlike_sites_e": {"F1": -0.6, "F2": -0.73}, "mean_basin_volumes_Å3": {"Ag": 17.8, "Hf": 9.8, "F": 14.9}}, "ground_state": {"method": "r²SCAN", "program": "our DFT code", "energy_above_hull_meV_per_atom": 121, "magnetic_order": "antiferromagnetic"}, "notes_on_the_results": {"notes": ["The remaining notes are on the crystal's structure and ground state.", "Without a U, the gap in r²SCAN of a compound with moments on an open d shell can be several times too narrow."]}, "run_times": {"this_property": ["Our DFT code, r²SCAN single point with Bader charges (22 atoms, 144 k-points, spin-polarised): 25 s on 16 vCPUs (AMD EPYC)."]}}